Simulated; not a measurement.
{"formula": "BaZrO3", "space_group": "I4/mcm", "property": "point defect", "of": {"defect": "interstitial H"}, "method": {"name": "DD-RSH-CAM supercell at one k-point, with the atoms held where r²SCAN left them after a search in PBEsol, and corrected for its size", "program": "VASP 6.6.1, with our DFT code for the band gap and the permittivities, and pydefect 0.10.1 for the correction", "known_error": "Hydrogen's levels were 0.13 eV from measured ones on average in eight semiconductors, though in wide gaps it came out deep where a shallow state is also seen."}, "notes": ["Charges from +1 to −1 were calculated, in a supercell of 60 atoms whose images lie 10.3 Å apart. There, at one mean-value k-point, away from Γ, VASP relaxed eleven defect structures with PBEsol, and then, with r²SCAN, the best at each charge that the defect held. A relaxation stops, often at its first step in the second functional, once it is predicted to gain under 4 meV more in the first or 8 meV in the second, and that gain is counted. One that runs out of steps may have up to 50 meV left. The size correction (after Kumagai and Oba) uses a static permittivity of 53.", "Only its likeliest places were calculated, so a lower one may have been missed. Only the nearest neighbours are listed, so longer bonds may be left out.", "The remaining notes are on the crystal's structure and ground state.", "The gap in r²SCAN is typically 20 to 30% too narrow, by our tests."], "values": {"host_band_gap_eV": 5.82, "stable_charges": [1, -1], "transition_levels": [{"charges": "+1/-1", "above_valence_band_eV": 4.83, "below_conduction_band_eV": 0.99}]}, "structure": {"cell": {"a": 5.946, "c": 8.412}, "sites": [["Ba", "4b", 0, 0.5, 0.25], ["Zr", "4c", 0, 0, 0], ["O", "4a", 0, 0, 0.25], ["O", "8h", 0.2429, 0.7429, 0]], "relaxed_in": "r²SCAN", "starting_structure": "a calculated one from the Materials Project"}, "ground_state": {"method": "r²SCAN", "program": "our DFT code", "energy_above_hull_meV_per_atom": 0, "magnetic_order": "none"}, "notes_on_the_results": {"notes": ["VASP then ran DD-RSH-CAM on two of the defect's structures and on the perfect cell, with the atoms held. Those are the states that were stable in r²SCAN or might become so, and the hybrid hasn't tested any other charge. The valence-band top is the perfect cell's highest level, moved by r²SCAN's step from its k-point to the true top, and the gap of 5.8 eV is DD-RSH-CAM's by our DFT code. DD-RSH-CAM's share of exact exchange falls from 100% at short range to 22% at long range, which is the inverse of the crystal's electronic permittivity, and is half way between at 0.3 Å. Where a band edge is made of d levels whose shell isn't full, DD-RSH-CAM's gap can be far too wide: by 1 to 3 eV in the monoxides from MnO to NiO (Liu et al., 2020, J. Phys.: Condens. Matter 32, 015502). In our tests it is 0.7 eV too wide in TiO₂, whose shell is empty, and in LiCoO₂, whose cobalt has no moment, it is 6.5 eV where HSE06 gives 4.2.", "As the Fermi level rises through the gap, the defect's charge goes from +1 to −1. (+1/−1) lies 4.83 eV above the valence-band top and 0.99 eV below the conduction-band bottom. It takes more than one electron at once (negative U), and there the charge 0 lies 0.99 eV higher by a hydrogen-like estimate.", "Counting from the valence-band top, the study from r²SCAN's energies, in HSE06's gap of 4.7 eV, has (+1/−1) at 3.90 eV. That puts (+1/−1) 0.80 eV below HSE06's conduction-band bottom.", "At a charge of +1, it has 1 O at 0.97 Å. At a charge of −1, it has 3 O at 2.11 to 2.45 Å, 2 Zr at 2.18 to 2.21 Å and 2 Ba at 2.47 Å, and one O atom has moved 1.0 Å away from it."]}, "run_times": {"this_property": ["Our DFT code, r²SCAN DFPT permittivity and Born charges with their ground state (10 atoms, 75 k-points, further k-points of its own for the field's response): 11 s on 4 vCPUs (AMD EPYC).", "Our DFT code, RPA@r²SCAN dielectric matrix at one q-point with its ground state (10 atoms, 4 k-points, 1,334 empty bands, 150 eV screening cutoff): 26 s on 16 vCPUs (AMD EPYC).", "Our DFT code, DD-RSH-CAM single point (10 atoms, 75 k-points): 21 s on 16 vCPUs (AMD EPYC).", "Our DFT code, r²SCAN single point, 2 runs (10 atoms): 7 s (75 k-points) and 11 s (245 k-points) on 4 vCPUs (AMD EPYC).", "Our DFT code, HSE06 single point (10 atoms, 75 k-points): 12 s on 16 vCPUs (AMD EPYC).", "Our DFT code, r²SCAN single point with band energies (10 atoms, 5×5×5 k-mesh, bands at 4 k-points): 5 s on 4 vCPUs (AMD EPYC).", "Our DFT code, r²SCAN DFPT Γ-point phonons, permittivity and Born charges with their ground state (10 atoms, 75 k-points, further k-points of its own for the field's response): 11 s on 16 vCPUs (AMD EPYC).", "pydefect, finite-size charge corrections, 15 runs: 2 to 3 s each on 4 vCPUs, summing to 39 s.", "Its runs, timed or not, include those on the perfect crystal, and the semilocal search for the defect's structures."]}}